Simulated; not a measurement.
{"formula": "(C4H10O2N)Cl·H2O", "space_group": "P1", "property": "refractive index and optical absorption", "method": {"name": "r²SCAN+rVV10 by independent particles, moved to HSE06's gap, without excitons, local fields, phonons or spin–orbit coupling", "program": "dft", "known_error": "In our tests on three crystals of molecules or rare-gas atoms the refractive index was 6 to 9% too high, partly because their relaxed cells are denser than the measured ones."}, "notes": ["The onsets rest on HSE06's gap, which is too narrow in such crystals, and leave out excitons, which lower a real edge and so take back much of that error, or reverse it. In our two tests, that gap lay 0.3 and 0.4 eV above the measured edge of absorption.", "Coordinates of k are in the reciprocal axes of the conventional cell.", "The remaining notes are on the crystal's structure and ground state.", "In a crystal of molecules, the gap in r²SCAN+rVV10 was typically 35 to 45% narrower than by G₀W₀ in our tests."], "values": {"refractive_index_at_long_wavelengths": 1.57, "electronic_permittivity": 2.48, "refractive_index_at_589_nm": 1.59, "refractive_index_at_589_nm_by_polarisation": {"at 48° from c": 1.55, "at 33° from b": 1.6, "at 30° from a": 1.61}, "birefringence_at_long_wavelengths": 0.065, "birefringence_at_589_nm": 0.067, "abbe_number": 62, "onset_of_direct_absorption_at_1_per_μm_eV": 6.66, "onset_above_band_gap_eV": 0.05, "onset_of_direct_absorption_at_10_per_μm_eV": 7.81, "direct_absorption_at_589_nm_per_μm": 0, "efficiency_of_an_ideal_solar_cell_0.5_μm_thick_by_direct_absorption_percent": 0.0}, "structure": {"cell": {"a": 4.874, "b": 5.87, "c": 6.591, "alpha": 104.25, "beta": 92.43, "gamma": 95.29}, "sites": [["C", "1a", 0, 0, 0], ["C", "1a", 0.0424, 0.8897, 0.7714], ["C", "1a", 0.2434, 0.9758, 0.1403], ["C", "1a", 0.4457, 0.7383, 0.3303], ["H", "1a", 0.0592, 0.7019, 0.7487], ["H", "1a", 0.1346, 0.3302, 0.5545], ["H", "1a", 0.154, 0.3374, 0.9861], ["H", "1a", 0.2301, 0.9736, 0.7248], ["H", "1a", 0.3689, 0.6057, 0.409], ["H", "1a", 0.5236, 0.9034, 0.4422], ["H", "1a", 0.6062, 0.6734, 0.2276], ["H", "1a", 0.8139, 0.3292, 0.5386], ["H", "1a", 0.8077, 0.2918, 0.9542], ["H", "1a", 0.8106, 0.9222, 0.0483], ["H", "1a", 0.8668, 0.9117, 0.6725], ["H", "1a", 0.9667, 0.3257, 0.1957], ["O", "1a", 0.2124, 0.7777, 0.2042], ["O", "1a", 0.4444, 0.1206, 0.1841], ["O", "1a", 0.9726, 0.2942, 0.4554], ["N", "1a", 0.9802, 0.258, 0.0355], ["Cl", "1a", 0.5035, 0.4241, 0.7776]], "relaxed_in": "r²SCAN+rVV10", "starting_structure": "a measured one from the Crystallography Open Database"}, "ground_state": {"method": "r²SCAN+rVV10", "program": "dft", "energy_above_hull_meV_per_atom": 123, "magnetic_order": "none"}, "notes_on_the_results": {"notes": ["Every transition is moved up by 1.12 eV, which makes the least direct gap 6.63 eV, as in HSE06. The band gap in HSE06 is 6.61 eV, and without phonons nothing is absorbed between the two.", "The transition across r²SCAN+rVV10's least direct gap, at the zone-boundary point k = (0.5, −0.5, 0), is forbidden or nearly so: its Kane energy 2|p|²/m is under 0.01 eV. The first transition at that point whose mean Kane energy is 1 eV or more lies 1.18 eV higher.", "The polarisations' onsets lie close together: their spread, from where one reaches 1 per μm to where all do, is 0.07 eV.", "Up to 14 eV, the mean ε₂, smoothed by 0.1 eV, has peaks of 2.4 at 8.0 eV, 2.2 at 9.3 eV and 2.6 at 11.8 eV.", "The remaining notes are on the crystal's structure and ground state.", "Its volume ends 6% smaller than in the measured structure from which it began. The calculation leaves out thermal and zero-point expansion."]}, "run_times": {"this_property": ["HSE06 single point with band energies (21 atoms, 36 k-points, bands at 8 k-points): 18 s on 16 vCPUs (AMD EPYC).", "r²SCAN+rVV10 single point with independent-particle optics (21 atoms, 96 k-points, 48-point k-mesh for the optics, 80 bands, k·p interpolation between the k-points): 16 s on 16 vCPUs (AMD EPYC).", "r²SCAN+rVV10 single point with independent-particle optics (21 atoms, 96 k-points, 1 k-point for the optics, 36 empty bands): 15 s on 16 vCPUs (AMD EPYC).", "Together these used 13 vCPU-minutes."]}}